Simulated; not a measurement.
{"formula": "Au2O2(SO4)", "space_group": "Pc", "property": "Mössbauer parameters", "of": {"nucleus": "197Au"}, "method": {"name": "r²SCAN", "program": "dft", "known_error": "Those of linear gold(I) were 11 to 38% too small, and those of square-planar gold(III) up to 1.9 mm/s off, most of all where the measured one is near zero."}, "notes": ["Spin–orbit coupling is left out, which can move the gradients at and beside Au. In our tests it moved some heavy elements' by next to nothing, and Bi's in Bi₂Se₃ by over half.", "The remaining notes are on the crystal's structure and ground state.", "In our tests on compounds of Rh, Ir, Pd, Pt or Au with oxygen or a halogen, the gap in r²SCAN was typically 30 to 50% narrower than HSE06's, which may itself be too wide."], "values": {"sites": {"Au1": {"isomer_shift_mm_per_s": null, "quadrupole_splitting_mm_per_s": 0.69, "Vzz_1e21_V_per_m2": 5.95, "asymmetry": 0.75, "Vzz_axis": "at 56° to its shortest bond (to O)"}, "Au2": {"isomer_shift_mm_per_s": null, "quadrupole_splitting_mm_per_s": -0.98, "Vzz_1e21_V_per_m2": -8.94, "asymmetry": 0.42, "Vzz_axis": "at 69° to its shortest bond (to O)"}}}, "structure": {"cell": {"a": 7.077, "b": 4.566, "c": 7.755, "beta": 104.54}, "sites": [["Au", "2a", 0, 0.1691, 0], ["Au", "2a", 0.3582, 0.3209, 0.6098], ["S", "2a", 0.6826, 0.175, 0.1979], ["O", "2a", 0.1176, 0.5056, 0.1365], ["O", "2a", 0.2415, 0.0123, 0.9632], ["O", "2a", 0.5167, 0.3253, 0.2444], ["O", "2a", 0.6334, 0.1351, 0.6498], ["O", "2a", 0.7341, 0.3239, 0.0454], ["O", "2a", 0.8536, 0.1838, 0.3543]], "relaxed_in": "r²SCAN", "starting_structure": "a calculated one from the Alexandria database"}, "ground_state": {"method": "r²SCAN", "program": "dft", "energy_above_hull_meV_per_atom": 80, "magnetic_order": "none"}, "notes_on_the_results": {"notes": ["The parameters are for atoms at rest. Velocities are for the γ ray of 77.3 keV. The splitting has the sign of eQVzz, for the ground level's tabulated quadrupole moment Q of +547 mb (Stone, IAEA, INDC(NDS)-0833, 2021). A site's number counts its element's sites in the structure's order.", "At Au1 the isomer shift comes out as +0.48 mm/s.", "At Au2 the isomer shift comes out as +0.23 mm/s.", "By Löwdin's projections in the DFT code, Au1's d orbitals hold 8.99 electrons, and dxy + dx²−y² − (dxz + dyz)/2 − dz² is +0.34, with z along the axis of Vzz; Au2's d orbitals hold 8.99 electrons, and dxy + dx²−y² − (dxz + dyz)/2 − dz² is −0.28, with z along the axis of Vzz. These counts move charge from anions to cations, so they compare only between sites with like neighbours, and to about 0.03 electron. A positive imbalance makes Vzz more positive, but uneven p orbitals, which aren't counted, often outweigh it.", "The isomer shift is against a source in Pt, from the density at the nucleus by a straight line that is fitted to the measured shifts of 12 sites. It misses those by nearly a fifth of their range, so the shift isn't given as a value."]}, "run_times": {"this_property": ["r²SCAN single point with electric field gradients (18 atoms, 160 k-points): 22 s on 4 vCPUs (Intel Xeon).", "r²SCAN single point (18 atoms, 160 k-points): 19 s on 16 vCPUs (AMD EPYC).", "Together these used 6.5 vCPU-minutes."]}}